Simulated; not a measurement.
{"material": "ScNiSi on In₂AsP(001)", "family": "metallic compounds on III–V and II–VI semiconductors", "design": {"semiconductor": "In2AsP", "face": "(001)", "contact": "ScNiSi"}, "name": "ScNiSi on In₂AsP(001)", "semiconductor": "In2AsP", "semiconductor_face": "(001)", "contact": "ScNiSi", "contact_structure": "relaxed from COD 1523283", "contact_space_group": "Pnma", "spin": "none, so any magnetic order is left out", "terminating_element": null, "segregated_element": null, "method": "Periodic cells of alternating semiconductor and contact, each with two interfaces and its own orientation of the contact, which takes the strain. The learned potential PET-MAD chose each cell's endings and arrangement. Our DFT code then relaxed all but the semiconductor's middle in r²SCAN (PAW, 480 eV). A barrier joins r²SCAN's Fermi level to the bulk's HSE06 band edges through the electrostatic potential in that middle, with spin–orbit coupling in the valence edge. It and the interface energy are means of the cell's two interfaces. The interface energy is against the bulk semiconductor and the strained contact, whose strain energy is the learned potential's, at the chemical potentials given, which are in the middle of any range that is left free, and against the pure element for any added atoms. That with no reservoir has each cell at the potentials that favour it least, of those that the two crystals allow with the difference between the two mixed elements held as given. A relaxation has settled once its forces are under 0.12 eV/Å and the next step promises under 0.03 eV, or once they are under 0.35 eV/Å and two steps have gained under 0.03 eV.", "check_against_measurements": {"summary": "This method failed its comparison with measurements on such contacts. Against 47 published barriers of cleanly laid contacts on III–V crystals, nearly all pure metals and two on an antimony-covered face, it was 0.30 eV off (root mean square), and 0.19 eV too low on average. The difference between two contacts on one crystal was 0.22 eV off, which is worse than the 0.17 eV of predicting none, though the difference between two semiconductors under one metal did beat that. These compounds, the ordered alloys and interface energies are unchecked. So these values are this method's, and aren't known to be a real contact's.", "properties": {}}, "notes": ["arsenic's chemical potential is against its layers as r²SCAN relaxed them, which lie much further apart than in grey arsenic", "every interface is clean and at 0 K; the search lets the outer 3 to 4 Å of each crystal mix, which for a reactive metal can take up most or all of the contact, as that may be only 11 Å thick", "the search is short and can miss the lowest arrangement, and the barriers have no image lowering or band bending", "the k-mesh is shifted to leave out the zone's centre, so states at a band's very edge aren't sampled; a negative barrier means that the Fermi level lies in the band, and its size is rough", "VASP supplied the band edges' small steps from the k-mesh to the true extrema, and the spin–orbit shift", "the two mixed elements' chemical potentials differ as the energies of formation of InAs and InP do, or as nearly as the contact allows", "In₂AsP is an ordered crystal, which stands for the alloy with equal parts"], "caution": "Some of these results are doubtful; see the notes after them.", "electron_barrier_eV": -0.33, "hole_barrier_eV": 1.08, "hse06_band_gap_eV": 0.75, "interface_energy_J_per_m2": 0.02, "interface_energy_with_no_reservoir_J_per_m2": 1.51, "values_are": "means over the cells", "cells_without_a_result": 0, "barrier_standard_error_eV": 0.14, "barrier_standard_error_is": "from the difference between a cell's two interfaces", "chemical_potentials_against_the_elements_eV": {"In": -0.37, "As": -0.39, "P": -0.37, "Sc": -0.92, "Ni": -0.92, "Si": -0.92}, "cells": [{"contact_face": "(001)", "contact_strains_percent": [0.4, -6.3], "area_angstrom2": 72.2, "formula": "As21In36Ni18P22Sc24Si18", "electron_barrier_eV": -0.21, "hole_barrier_eV": 0.96, "interface_energy_J_per_m2": -0.07, "rough_electron_barriers_at_the_semiconductors_upper_and_lower_faces_from_the_field_in_its_middle_eV": [-0.15, -0.27], "k_mesh": [4, 2, 1], "largest_force_eV_per_angstrom": 0.052, "relaxation_settled": true, "thickest_mixed_layer_angstrom": 0.0, "contact_atoms": 60, "contact_atoms_over_3.6_angstrom_from_the_semiconductors": 37, "structure_from_the_learned_potential": {"lattice_angstrom": [[4.247, 4.248, 0.0], [-8.495, 8.496, 0.0], [0.819, -0.225, 41.328]], "species": ["Si", "Si", "Si", "Ni", "Ni", "Ni", "Ni", "Ni", "Si", "Si", "Ni", "Si", "Sc", "Sc", "Sc", "Sc", "Sc", "Sc", "P", "As", "P", "P", "P", "As", "In", "In", "In", "In", "As", "As", "As", "As", "In", "In", "In", "In", "P", "P", "P", "P", "In", "In", "In", "In", "As", "As", "As", "As", "In", "In", "In", "In", "P", "P", "P", "P", "In", "In", "In", "In", "As", "As", "As", "As", "In", "In", "In", "In", "P", "P", "P", "P", "In", "In", "In", "In", "As", "As", "As", "As", "In", "In", "In", "In", "P", "P", "P", "P", "In", "In", "In", "In", "As", "P", "As", "As", "P", "Sc", "Sc", "Sc", "Sc", "Sc", "Sc", "Si", "Si", "Ni", "Si", "Ni", "Ni", "Ni", "Ni", "Ni", "Si", "Si", "Si", "Sc", "Sc", "Sc", "Sc", "Sc", "Sc", "Si", "Si", "Si", "Ni", "Ni", "Ni", "Ni", "Ni", "Ni", "Si", "Si", "Si", "Sc", "Sc", "Sc", "Sc", "Sc", "Sc"], "cartesian_positions_angstrom": [[1.141, 3.361, -17.937], [-4.539, 8.996, -17.9], [-1.712, 6.198, -17.84], [2.802, 5.02, -17.708], [-0.032, 7.858, -17.648], [-2.872, 10.646, -17.632], [-0.115, 4.919, -16.737], [-5.81, 10.562, -16.734], [-4.19, 12.183, -16.629], [1.502, 6.543, -16.605], [-3.007, 7.757, -16.622], [-1.359, 9.343, -16.532], [-0.054, 2.162, -15.828], [-5.678, 7.82, -15.716], [-2.912, 5.017, -15.691], [2.117, 4.26, -14.932], [-0.731, 7.088, -14.846], [-3.661, 10.042, -14.807], [-6.255, 10.175, -14.559], [-0.555, 4.411, -14.428], [-2.338, 2.633, -14.375], [-7.925, 8.516, -14.39], [-3.326, 7.416, -14.376], [-5.179, 5.541, -14.05], [-4.124, 8.869, -11.986], [-4.144, 11.832, -11.958], [-0.081, 5.167, -11.897], [-0.116, 8.087, -11.832], [2.141, 4.254, -10.703], [-6.33, 8.466, -10.585], [-2.133, 4.28, -10.521], [-2.166, 8.508, -10.315], [-2.15, 6.332, -8.884], [-2.102, 10.693, -8.896], [2.08, 2.143, -9.014], [2.171, 6.342, -8.992], [0.0, 6.372, -7.501], [-4.247, 6.372, -7.501], [-4.247, 10.62, -7.501], [0.0, 2.124, -7.501], [0.0, 8.496, -6.048], [-4.247, 8.496, -6.048], [0.0, 0.0, -6.048], [0.0, 4.248, -6.048], [-2.124, 8.496, -4.501], [-6.371, 8.496, -4.501], [2.124, 4.248, -4.501], [-2.124, 4.248, -4.501], [-2.124, 6.372, -2.952], [-2.124, 10.62, -2.952], [2.124, 2.124, -2.952], [2.124, 6.372, -2.952], [0.0, 6.372, -1.5], [-4.247, 6.372, -1.5], [-4.247, 10.62, -1.5], [0.0, 2.124, -1.5], [0.0, 8.496, -0.047], [-4.247, 8.496, -0.047], [0.0, 0.0, -0.047], [0.0, 4.248, -0.047], [-2.124, 8.496, 1.5], [-6.371, 8.496, 1.5], [2.124, 4.248, 1.5], [-2.124, 4.248, 1.5], [-2.124, 6.372, 3.048], [-2.124, 10.62, 3.048], [2.124, 2.124, 3.048], [2.124, 6.372, 3.048], [0.0, 6.372, 4.501], [-4.247, 6.372, 4.501], [-4.247, 10.62, 4.501], [0.0, 2.124, 4.501], [0.0, 8.496, 5.954], [-4.247, 8.496, 5.954], [0.0, 0.0, 5.954], [0.0, 4.248, 5.954], [-2.124, 8.496, 7.501], [-6.371, 8.496, 7.501], [2.124, 4.248, 7.501], [-2.124, 4.248, 7.501], [-2.135, 6.343, 9.007], [-2.123, 10.67, 9.081], [2.129, 2.088, 9.082], [2.097, 6.391, 9.001], [-0.01, 6.272, 10.433], [-0.07, 2.125, 10.51], [-4.2, 6.37, 10.533], [-4.249, 10.64, 10.645], [-0.378, 8.403, 11.76], [-3.346, 8.47, 11.788], [3.423, 4.318, 11.85], [0.412, 4.215, 11.959], [-3.086, 3.746, 14.104], [-1.241, 5.593, 14.145], [-5.966, 6.607, 14.238], [-0.108, 0.975, 14.251], [-4.244, 8.412, 14.244], [-1.536, 8.221, 14.701], [1.446, 5.345, 14.772], [-4.283, 11.074, 14.892], [-0.71, 3.26, 15.5], [-3.587, 6.075, 15.576], [-6.431, 8.944, 15.668], [1.924, 3.111, 16.401], [-0.866, 5.963, 16.404], [0.73, 7.625, 16.489], [-3.682, 8.812, 16.497], [-2.068, 10.439, 16.576], [3.579, 4.729, 16.571], [-2.188, 7.459, 17.522], [0.604, 4.63, 17.524], [-5.039, 10.298, 17.571], [-1.968, 2.074, 17.656], [-4.775, 4.895, 17.73], [-7.613, 7.708, 17.771], [-2.123, 4.713, 18.468], [-4.959, 7.533, 18.511], [0.677, 1.877, 18.508], [0.018, 6.851, 19.146], [-2.812, 9.672, 19.186], [2.806, 4.022, 19.124], [-2.643, 7.011, 19.883], [-5.494, 9.846, 19.891], [0.158, 4.19, 19.893], [-4.315, 5.353, 20.082], [-7.157, 8.164, 20.085], [-1.521, 2.509, 20.045], [-1.343, 5.521, 21.117], [-4.167, 8.318, 21.101], [1.496, 2.684, 21.087], [-3.01, 3.84, 21.288], [-5.83, 6.65, 21.317], [-0.186, 1.002, 21.27], [-1.422, 8.234, 22.021], [-4.24, 11.071, 21.996], [1.395, 5.441, 22.009], [-3.537, 6.119, 22.731], [-6.362, 8.979, 22.66], [-0.697, 3.325, 22.662]]}, "structure_relaxed_in_r2scan": {"lattice_angstrom": [[4.247, 4.248, 0.0], [-8.495, 8.496, 0.0], [0.819, -0.214, 41.277]], "species": ["Si", "Si", "Si", "Ni", "Ni", "Ni", "Ni", "Ni", "Si", "Si", "Ni", "Si", "Sc", "Sc", "Sc", "Sc", "Sc", "Sc", "P", "As", "P", "P", "P", "As", "In", "In", "In", "In", "As", "As", "As", "As", "In", "In", "In", "In", "P", "P", "P", "P", "In", "In", "In", "In", "As", "As", "As", "As", "In", "In", "In", "In", "P", "P", "P", "P", "In", "In", "In", "In", "As", "As", "As", "As", "In", "In", "In", "In", "P", "P", "P", "P", "In", "In", "In", "In", "As", "As", "As", "As", "In", "In", "In", "In", "P", "P", "P", "P", "In", "In", "In", "In", "As", "P", "As", "As", "P", "Sc", "Sc", "Sc", "Sc", "Sc", "Sc", "Si", "Si", "Ni", "Si", "Ni", "Ni", "Ni", "Ni", "Ni", "Si", "Si", "Si", "Sc", "Sc", "Sc", "Sc", "Sc", "Sc", "Si", "Si", "Si", "Ni", "Ni", "Ni", "Ni", "Ni", "Ni", "Si", "Si", "Si", "Sc", "Sc", "Sc", "Sc", "Sc", "Sc"], "cartesian_positions_angstrom": [[1.159, 3.371, -17.911], [-4.528, 8.996, -17.888], [-1.68, 6.223, -17.802], [2.81, 5.01, -17.738], [-0.014, 7.872, -17.691], [-2.881, 10.618, -17.642], [-0.089, 4.926, -16.69], [-5.772, 10.582, -16.739], [-4.182, 12.181, -16.606], [1.509, 6.539, -16.608], [-2.973, 7.818, -16.583], [-1.328, 9.355, -16.524], [-0.028, 2.149, -15.811], [-5.699, 7.856, -15.724], [-2.889, 5.009, -15.705], [2.134, 4.258, -14.912], [-0.714, 7.085, -14.859], [-3.66, 10.069, -14.761], [-6.233, 10.183, -14.598], [-0.583, 4.381, -14.421], [-2.322, 2.649, -14.398], [-7.926, 8.499, -14.393], [-3.347, 7.378, -14.424], [-5.106, 5.594, -14.025], [-4.165, 8.871, -11.999], [-4.182, 11.827, -11.972], [-0.076, 5.18, -11.898], [-0.102, 8.087, -11.867], [2.131, 4.238, -10.683], [-6.36, 8.457, -10.578], [-2.131, 4.264, -10.523], [-2.176, 8.485, -10.346], [-2.153, 6.32, -8.903], [-2.101, 10.665, -8.921], [2.08, 2.133, -9.016], [2.172, 6.332, -9.001], [0.0, 6.372, -7.501], [-4.247, 6.372, -7.501], [-4.247, 10.62, -7.501], [0.0, 2.124, -7.501], [0.0, 8.496, -6.048], [-4.247, 8.496, -6.048], [0.0, 0.0, -6.048], [0.0, 4.248, -6.048], [-2.124, 8.496, -4.501], [-6.371, 8.496, -4.501], [2.124, 4.248, -4.501], [-2.124, 4.248, -4.501], [-2.124, 6.372, -2.952], [-2.124, 10.62, -2.952], [2.124, 2.124, -2.952], [2.124, 6.372, -2.952], [0.0, 6.372, -1.5], [-4.247, 6.372, -1.5], [-4.247, 10.62, -1.5], [0.0, 2.124, -1.5], [0.0, 8.496, -0.047], [-4.247, 8.496, -0.047], [0.0, 0.0, -0.047], [0.0, 4.248, -0.047], [-2.124, 8.496, 1.5], [-6.371, 8.496, 1.5], [2.124, 4.248, 1.5], [-2.124, 4.248, 1.5], [-2.124, 6.372, 3.048], [-2.124, 10.62, 3.048], [2.124, 2.124, 3.048], [2.124, 6.372, 3.048], [0.0, 6.372, 4.501], [-4.247, 6.372, 4.501], [-4.247, 10.62, 4.501], [0.0, 2.124, 4.501], [0.0, 8.496, 5.954], [-4.247, 8.496, 5.954], [0.0, 0.0, 5.954], [0.0, 4.248, 5.954], [-2.124, 8.496, 7.501], [-6.371, 8.496, 7.501], [2.124, 4.248, 7.501], [-2.124, 4.248, 7.501], [-2.116, 6.34, 9.025], [-2.12, 10.671, 9.092], [2.115, 2.083, 9.098], [2.109, 6.396, 9.026], [0.001, 6.275, 10.452], [-0.064, 2.119, 10.524], [-4.194, 6.378, 10.532], [-4.243, 10.632, 10.624], [-0.413, 8.423, 11.77], [-3.356, 8.479, 11.792], [3.437, 4.296, 11.862], [0.466, 4.193, 11.976], [-3.05, 3.791, 14.133], [-1.275, 5.58, 14.188], [-5.937, 6.637, 14.253], [-0.118, 0.98, 14.256], [-4.243, 8.415, 14.257], [-1.543, 8.224, 14.689], [1.413, 5.355, 14.739], [-4.254, 11.058, 14.882], [-0.707, 3.247, 15.521], [-3.597, 6.097, 15.581], [-6.425, 8.954, 15.659], [1.933, 3.122, 16.412], [-0.867, 5.954, 16.427], [0.711, 7.601, 16.465], [-3.671, 8.83, 16.498], [-2.058, 10.427, 16.562], [3.566, 4.742, 16.536], [-2.169, 7.479, 17.553], [0.604, 4.64, 17.569], [-5.052, 10.286, 17.603], [-1.985, 2.048, 17.65], [-4.778, 4.888, 17.717], [-7.639, 7.69, 17.728], [-2.135, 4.693, 18.485], [-4.97, 7.531, 18.501], [0.669, 1.865, 18.49], [0.003, 6.841, 19.131], [-2.821, 9.668, 19.171], [2.795, 3.994, 19.104], [-2.67, 6.985, 19.898], [-5.524, 9.812, 19.902], [0.138, 4.165, 19.905], [-4.352, 5.317, 20.02], [-7.194, 8.126, 20.027], [-1.546, 2.482, 19.991], [-1.28, 5.575, 21.136], [-4.118, 8.362, 21.108], [1.536, 2.723, 21.085], [-2.969, 3.886, 21.23], [-5.788, 6.687, 21.263], [-0.154, 1.035, 21.211], [-1.39, 8.262, 21.998], [-4.224, 11.089, 21.958], [1.418, 5.468, 21.983], [-3.5, 6.146, 22.677], [-6.347, 8.994, 22.625], [-0.671, 3.355, 22.622]]}}, {"contact_face": "(001)", "contact_strains_percent": [6.5, -0.6], "area_angstrom2": 108.3, "formula": "As31In54Ni32P32Sc41Si32", "electron_barrier_eV": -0.44, "hole_barrier_eV": 1.19, "interface_energy_J_per_m2": 0.11, "rough_electron_barriers_at_the_semiconductors_upper_and_lower_faces_from_the_field_in_its_middle_eV": [-0.16, -0.73], "k_mesh": [4, 2, 1], "largest_force_eV_per_angstrom": 0.052, "relaxation_settled": true, "thickest_mixed_layer_angstrom": 2.2, "contact_atoms": 105, "contact_atoms_over_3.6_angstrom_from_the_semiconductors": 72, "structure_from_the_learned_potential": {"lattice_angstrom": [[8.495, 0.0, 0.0], [0.0, 12.744, 0.0], [3.661, 5.945, 43.941]], "species": ["Si", "Si", "Si", "Si", "Ni", "Ni", "Ni", "Ni", "Ni", "Ni", "Si", "Si", "Si", "Si", "Ni", "Ni", "Sc", "Sc", "Sc", "Sc", "Sc", "Sc", "Sc", "Sc", "P", "P", "P", "As", "P", "P", "P", "P", "In", "In", "In", "In", "In", "In", "As", "As", "As", "As", "As", "As", "In", "In", "In", "In", "In", "In", "P", "P", "P", "P", "P", "P", "In", "In", "In", "In", "In", "In", "As", "As", "As", "As", "As", "As", "In", "In", "In", "In", "In", "In", "P", "P", "P", "P", "P", "P", "In", "In", "In", "In", "In", "In", "As", "As", "As", "As", "As", "As", "In", "In", "In", "In", "In", "In", "P", "P", "P", "P", "P", "P", "In", "In", "In", "In", "In", "In", "As", "As", "As", "As", "As", "As", "In", "In", "In", "In", "In", "In", "P", "P", "P", "P", "P", "P", "In", "In", "In", "In", "In", "Sc", "In", "P", "As", "As", "As", "As", "As", "As", "Sc", "Sc", "Sc", "Sc", "Sc", "Sc", "Sc", "Sc", "Si", "Si", "Si", "Si", "Ni", "Ni", "Ni", "Ni", "Ni", "Ni", "Ni", "Ni", "Si", "Si", "Si", "Si", "Sc", "Sc", "Sc", "Sc", "Sc", "Sc", "Sc", "Sc", "Si", "Si", "Si", "Si", "Ni", "Ni", "Ni", "Ni", "Ni", "Ni", "Ni", "Ni", "Si", "Si", "Si", "Si", "Sc", "Sc", "Sc", "Sc", "Sc", "Sc", "Sc", "Sc", "Si", "Si", "Si", "Si", "Ni", "Ni", "Ni", "Ni", "Ni", "Ni", "Ni", "Ni", "Si", "Si", "Si", "Si", "Sc", "Sc", "Sc", "Sc", "Sc", "Sc", "Sc", "Sc"], "cartesian_positions_angstrom": [[2.12, 4.36, -17.545], [6.373, 4.36, -17.545], [2.12, 10.8, -17.356], [6.368, 10.8, -17.357], [2.123, 8.268, -17.339], [6.377, 8.268, -17.338], [6.369, 1.865, -17.181], [2.123, 1.865, -17.181], [4.244, 4.277, -16.401], [8.491, 4.305, -16.379], [4.25, 8.242, -16.379], [8.497, 8.216, -16.349], [4.246, 1.835, -16.209], [8.493, 1.851, -16.204], [4.239, 10.669, -16.186], [-0.008, 10.662, -16.175], [6.372, 6.301, -15.614], [2.127, 6.301, -15.613], [2.135, 12.669, -15.213], [6.352, 12.669, -15.212], [6.369, 3.254, -14.87], [2.118, 3.254, -14.87], [6.372, 9.41, -14.872], [2.12, 9.41, -14.872], [4.249, 5.034, -14.31], [8.497, 5.119, -14.293], [0.004, 7.359, -14.153], [4.252, 7.388, -14.054], [4.249, 10.888, -13.904], [8.496, 10.879, -13.892], [4.253, 1.763, -13.766], [8.499, 1.801, -13.758], [0.008, 8.944, -12.051], [0.006, 12.668, -12.016], [4.248, 3.811, -12.028], [8.495, 3.847, -12.027], [4.254, 12.657, -11.998], [4.255, 9.051, -11.95], [6.399, 8.565, -10.534], [2.112, 8.566, -10.534], [2.128, 4.206, -10.544], [6.37, 4.206, -10.543], [2.125, 12.736, -10.491], [6.383, 12.735, -10.491], [6.376, 10.645, -8.888], [6.371, 2.117, -8.907], [6.37, 6.377, -8.958], [2.118, 10.646, -8.888], [2.122, 2.118, -8.907], [2.124, 6.378, -8.958], [8.495, 10.62, -7.501], [8.495, 2.124, -7.501], [8.495, 6.372, -7.501], [4.247, 10.62, -7.501], [4.247, 2.124, -7.501], [4.247, 6.372, -7.501], [0.0, 0.0, -6.048], [0.0, 4.248, -6.048], [0.0, 8.496, -6.048], [4.247, 0.0, -6.048], [4.247, 4.248, -6.048], [4.247, 8.496, -6.048], [6.371, 12.744, -4.501], [6.371, 4.248, -4.501], [6.371, 8.496, -4.501], [2.124, 12.744, -4.501], [2.124, 4.248, -4.501], [2.124, 8.496, -4.501], [6.371, 10.62, -2.952], [6.371, 2.124, -2.952], [6.371, 6.372, -2.952], [2.124, 10.62, -2.952], [2.124, 2.124, -2.952], [2.124, 6.372, -2.952], [8.495, 10.62, -1.5], [8.495, 2.124, -1.5], [8.495, 6.372, -1.5], [4.247, 10.62, -1.5], [4.247, 2.124, -1.5], [4.247, 6.372, -1.5], [0.0, 0.0, -0.047], [0.0, 4.248, -0.047], [0.0, 8.496, -0.047], [4.247, 0.0, -0.047], [4.247, 4.248, -0.047], [4.247, 8.496, -0.047], [6.371, 12.744, 1.5], [6.371, 4.248, 1.5], [6.371, 8.496, 1.5], [2.124, 12.744, 1.5], [2.124, 4.248, 1.5], [2.124, 8.496, 1.5], [6.371, 10.62, 3.048], [6.371, 2.124, 3.048], [6.371, 6.372, 3.048], [2.124, 10.62, 3.048], [2.124, 2.124, 3.048], [2.124, 6.372, 3.048], [8.495, 10.62, 4.501], [8.495, 2.124, 4.501], [8.495, 6.372, 4.501], [4.247, 10.62, 4.501], [4.247, 2.124, 4.501], [4.247, 6.372, 4.501], [0.0, 0.0, 5.954], [0.0, 4.248, 5.954], [0.0, 8.496, 5.954], [4.247, 0.0, 5.954], [4.247, 4.248, 5.954], [4.247, 8.496, 5.954], [6.371, 12.744, 7.501], [6.371, 4.248, 7.501], [6.371, 8.496, 7.501], [2.124, 12.744, 7.501], [2.124, 4.248, 7.501], [2.124, 8.496, 7.501], [6.306, 10.643, 9.014], [6.408, 2.124, 9.041], [6.478, 6.343, 9.016], [2.03, 10.633, 9.05], [2.062, 2.124, 9.126], [2.099, 6.369, 8.956], [4.15, 10.63, 10.472], [4.291, 2.148, 10.518], [8.406, 10.68, 10.538], [8.433, 2.155, 10.62], [4.232, 6.199, 10.526], [0.126, 6.301, 10.618], [4.911, 8.476, 11.66], [7.756, 8.521, 11.759], [4.763, -0.003, 11.851], [7.704, 0.034, 11.946], [5.195, 4.087, 12.002], [2.251, 6.104, 12.249], [8.264, 4.048, 12.591], [3.453, 4.374, 14.053], [3.641, 10.337, 14.07], [7.942, 10.494, 14.111], [8.0, 7.224, 14.12], [3.603, 7.737, 14.148], [3.683, 1.067, 14.194], [7.96, 1.452, 14.326], [5.91, 12.266, 14.814], [1.483, 12.239, 14.89], [5.757, 5.903, 14.926], [1.511, 5.865, 15.177], [1.693, 2.668, 15.387], [5.668, 2.654, 15.453], [5.887, 9.071, 15.488], [1.41, 9.051, 15.503], [7.858, 4.609, 16.398], [3.671, 4.613, 16.4], [3.662, 10.893, 16.422], [7.903, 10.983, 16.465], [7.884, 7.103, 16.509], [3.669, 7.092, 16.512], [3.699, 0.515, 16.521], [7.94, 0.648, 16.556], [5.759, 11.072, 17.39], [1.554, 11.061, 17.402], [5.75, 4.621, 17.413], [1.533, 4.563, 17.441], [5.783, 7.149, 17.594], [5.807, 0.801, 17.603], [1.56, 0.799, 17.598], [1.531, 7.172, 17.641], [7.897, 8.988, 18.392], [7.915, 2.631, 18.362], [3.669, 8.981, 18.403], [3.667, 2.618, 18.339], [7.91, 5.823, 18.979], [7.92, 12.226, 19.022], [3.644, 5.841, 18.986], [3.672, 12.209, 19.012], [5.785, 10.367, 19.683], [5.766, 3.994, 19.698], [1.54, 10.364, 19.686], [1.542, 3.974, 19.725], [5.782, 7.869, 19.869], [5.797, 1.521, 19.852], [1.538, 7.875, 19.882], [1.558, 1.501, 19.844], [7.91, 10.256, 20.832], [7.889, 3.938, 20.863], [3.662, 10.255, 20.835], [3.659, 3.938, 20.871], [7.906, 7.791, 21.031], [7.921, 1.476, 20.988], [3.661, 7.794, 21.038], [3.67, 1.477, 20.984], [5.79, 12.354, 21.734], [5.781, 5.961, 21.779], [1.543, 12.354, 21.736], [1.535, 5.962, 21.786], [5.788, 9.142, 22.34], [5.788, 2.8, 22.332], [1.537, 9.143, 22.343], [1.54, 2.797, 22.336], [7.909, 11.004, 23.047], [7.903, 4.645, 23.122], [3.663, 11.005, 23.047], [3.66, 4.64, 23.128], [7.909, 7.075, 23.282], [7.918, 0.75, 23.215], [3.664, 7.072, 23.286], [3.669, 0.752, 23.214], [5.783, 11.043, 24.19], [5.778, 4.682, 24.298], [1.537, 11.045, 24.191], [1.533, 4.681, 24.295], [5.784, 7.155, 24.455], [5.788, 0.814, 24.347], [1.537, 7.155, 24.456], [1.543, 0.814, 24.349], [7.908, 9.004, 25.072], [7.909, 2.693, 25.082], [3.662, 9.005, 25.078], [3.662, 2.688, 25.1], [7.907, 5.808, 25.825], [7.91, 12.178, 25.631], [3.659, 5.812, 25.832], [3.664, 12.179, 25.628]]}, "structure_relaxed_in_r2scan": {"lattice_angstrom": [[8.495, 0.0, 0.0], [0.0, 12.744, 0.0], [3.656, 5.97, 43.87]], "species": ["Si", "Si", "Si", "Si", "Ni", "Ni", "Ni", "Ni", "Ni", "Ni", "Si", "Si", "Si", "Si", "Ni", "Ni", "Sc", "Sc", "Sc", "Sc", "Sc", "Sc", "Sc", "Sc", "P", "P", "P", "As", "P", "P", "P", "P", "In", "In", "In", "In", "In", "In", "As", "As", "As", "As", "As", "As", "In", "In", "In", "In", "In", "In", "P", "P", "P", "P", "P", "P", "In", "In", "In", "In", "In", "In", "As", "As", "As", "As", "As", "As", "In", "In", "In", "In", "In", "In", "P", "P", "P", "P", "P", "P", "In", "In", "In", "In", "In", "In", "As", "As", "As", "As", "As", "As", "In", "In", "In", "In", "In", "In", "P", "P", "P", "P", "P", "P", "In", "In", "In", "In", "In", "In", "As", "As", "As", "As", "As", "As", "In", "In", "In", "In", "In", "In", "P", "P", "P", "P", "P", "P", "In", "In", "In", "In", "In", "Sc", "In", "P", "As", "As", "As", "As", "As", "As", "Sc", "Sc", "Sc", "Sc", "Sc", "Sc", "Sc", "Sc", "Si", "Si", "Si", "Si", "Ni", "Ni", "Ni", "Ni", "Ni", "Ni", "Ni", "Ni", "Si", "Si", "Si", "Si", "Sc", "Sc", "Sc", "Sc", "Sc", "Sc", "Sc", "Sc", "Si", "Si", "Si", "Si", "Ni", "Ni", "Ni", "Ni", "Ni", "Ni", "Ni", "Ni", "Si", "Si", "Si", "Si", "Sc", "Sc", "Sc", "Sc", "Sc", "Sc", "Sc", "Sc", "Si", "Si", "Si", "Si", "Ni", "Ni", "Ni", "Ni", "Ni", "Ni", "Ni", "Ni", "Si", "Si", "Si", "Si", "Sc", "Sc", "Sc", "Sc", "Sc", "Sc", "Sc", "Sc"], "cartesian_positions_angstrom": [[2.117, 4.308, -17.505], [6.373, 4.308, -17.504], [2.12, 10.803, -17.324], [6.371, 10.803, -17.324], [2.123, 8.297, -17.312], [6.368, 8.296, -17.312], [6.368, 1.867, -17.16], [2.123, 1.866, -17.16], [4.244, 4.184, -16.391], [8.492, 4.227, -16.358], [4.246, 8.195, -16.339], [8.493, 8.2, -16.327], [4.246, 1.823, -16.184], [8.493, 1.855, -16.171], [4.246, 10.527, -16.208], [-0.002, 10.543, -16.179], [6.368, 6.286, -15.591], [2.123, 6.286, -15.592], [2.152, 12.664, -15.156], [6.339, 12.664, -15.155], [6.366, 3.255, -14.796], [2.125, 3.255, -14.797], [6.37, 9.41, -14.817], [2.122, 9.409, -14.818], [4.246, 5.025, -14.383], [8.493, 5.115, -14.357], [-0.001, 7.371, -14.183], [4.246, 7.392, -14.054], [4.246, 10.936, -13.98], [8.494, 10.912, -13.938], [4.245, 1.733, -13.776], [8.492, 1.775, -13.764], [-0.001, 8.974, -12.116], [0.001, 12.649, -12.042], [4.246, 3.824, -12.105], [8.493, 3.878, -12.1], [4.248, 12.637, -12.026], [4.246, 9.126, -12.013], [6.386, 8.565, -10.571], [2.108, 8.566, -10.571], [2.127, 4.211, -10.577], [6.365, 4.211, -10.577], [2.119, 12.735, -10.49], [6.377, 12.735, -10.49], [6.377, 10.628, -8.926], [6.372, 2.128, -8.944], [6.37, 6.38, -8.997], [2.117, 10.628, -8.926], [2.123, 2.128, -8.944], [2.125, 6.38, -8.997], [8.495, 10.62, -7.501], [8.495, 2.124, -7.501], [8.495, 6.372, -7.501], [4.247, 10.62, -7.501], [4.247, 2.124, -7.501], [4.247, 6.372, -7.501], [0.0, 0.0, -6.048], [0.0, 4.248, -6.048], [0.0, 8.496, -6.048], [4.247, 0.0, -6.048], [4.247, 4.248, -6.048], [4.247, 8.496, -6.048], [6.371, 12.744, -4.501], [6.371, 4.248, -4.501], [6.371, 8.496, -4.501], [2.124, 12.744, -4.501], [2.124, 4.248, -4.501], [2.124, 8.496, -4.501], [6.371, 10.62, -2.952], [6.371, 2.124, -2.952], [6.371, 6.372, -2.952], [2.124, 10.62, -2.952], [2.124, 2.124, -2.952], [2.124, 6.372, -2.952], [8.495, 10.62, -1.5], [8.495, 2.124, -1.5], [8.495, 6.372, -1.5], [4.247, 10.62, -1.5], [4.247, 2.124, -1.5], [4.247, 6.372, -1.5], [0.0, 0.0, -0.047], [0.0, 4.248, -0.047], [0.0, 8.496, -0.047], [4.247, 0.0, -0.047], [4.247, 4.248, -0.047], [4.247, 8.496, -0.047], [6.371, 12.744, 1.5], [6.371, 4.248, 1.5], [6.371, 8.496, 1.5], [2.124, 12.744, 1.5], [2.124, 4.248, 1.5], [2.124, 8.496, 1.5], [6.371, 10.62, 3.048], [6.371, 2.124, 3.048], [6.371, 6.372, 3.048], [2.124, 10.62, 3.048], [2.124, 2.124, 3.048], [2.124, 6.372, 3.048], [8.495, 10.62, 4.501], [8.495, 2.124, 4.501], [8.495, 6.372, 4.501], [4.247, 10.62, 4.501], [4.247, 2.124, 4.501], [4.247, 6.372, 4.501], [0.0, 0.0, 5.954], [0.0, 4.248, 5.954], [0.0, 8.496, 5.954], [4.247, 0.0, 5.954], [4.247, 4.248, 5.954], [4.247, 8.496, 5.954], [6.371, 12.744, 7.501], [6.371, 4.248, 7.501], [6.371, 8.496, 7.501], [2.124, 12.744, 7.501], [2.124, 4.248, 7.501], [2.124, 8.496, 7.501], [6.322, 10.643, 9.056], [6.454, 2.126, 9.069], [6.542, 6.337, 9.047], [2.036, 10.635, 9.084], [2.073, 2.126, 9.168], [2.142, 6.374, 8.968], [4.161, 10.639, 10.496], [4.324, 2.157, 10.514], [8.425, 10.697, 10.568], [8.461, 2.193, 10.675], [4.295, 6.193, 10.484], [0.171, 6.324, 10.606], [4.902, 8.463, 11.696], [7.746, 8.499, 11.742], [4.805, 0.015, 11.866], [7.726, 0.051, 12.022], [5.285, 4.085, 12.002], [2.39, 5.968, 12.212], [8.271, 4.159, 12.706], [3.542, 4.365, 14.082], [3.601, 10.382, 14.082], [7.922, 10.49, 14.13], [7.902, 7.298, 14.199], [3.55, 7.686, 14.141], [3.649, 1.076, 14.195], [7.938, 1.511, 14.389], [5.934, 12.287, 14.801], [1.431, 12.266, 14.879], [5.719, 5.89, 14.94], [1.473, 5.842, 15.114], [1.676, 2.682, 15.436], [5.638, 2.651, 15.525], [5.856, 9.064, 15.497], [1.4, 9.036, 15.503], [7.826, 4.557, 16.366], [3.645, 4.633, 16.441], [3.646, 10.925, 16.427], [7.887, 10.976, 16.467], [7.868, 7.03, 16.556], [3.635, 7.073, 16.492], [3.677, 0.554, 16.503], [7.927, 0.618, 16.57], [5.752, 11.094, 17.417], [1.531, 11.113, 17.425], [5.732, 4.675, 17.45], [1.509, 4.635, 17.45], [5.75, 7.14, 17.59], [5.785, 0.758, 17.608], [1.551, 0.778, 17.6], [1.52, 7.138, 17.623], [7.885, 8.967, 18.401], [7.905, 2.616, 18.355], [3.648, 8.969, 18.402], [3.648, 2.611, 18.353], [7.885, 5.799, 18.958], [7.904, 12.217, 19.012], [3.639, 5.838, 19.0], [3.655, 12.199, 18.998], [5.773, 10.356, 19.678], [5.758, 3.976, 19.698], [1.528, 10.358, 19.679], [1.526, 3.966, 19.708], [5.766, 7.87, 19.847], [5.774, 1.517, 19.851], [1.523, 7.871, 19.851], [1.546, 1.505, 19.85], [7.898, 10.242, 20.826], [7.886, 3.905, 20.851], [3.655, 10.245, 20.828], [3.644, 3.905, 20.861], [7.895, 7.794, 21.006], [7.907, 1.476, 20.978], [3.648, 7.812, 21.022], [3.657, 1.47, 20.984], [5.783, 12.361, 21.74], [5.771, 5.975, 21.77], [1.531, 12.358, 21.742], [1.527, 5.973, 21.768], [5.782, 9.158, 22.302], [5.776, 2.809, 22.305], [1.522, 9.159, 22.301], [1.528, 2.806, 22.308], [7.901, 11.011, 23.027], [7.897, 4.65, 23.095], [3.655, 11.011, 23.025], [3.651, 4.651, 23.102], [7.9, 7.049, 23.235], [7.903, 0.718, 23.191], [3.653, 7.051, 23.244], [3.659, 0.713, 23.197], [5.773, 11.047, 24.171], [5.774, 4.694, 24.264], [1.534, 11.048, 24.171], [1.529, 4.694, 24.263], [5.776, 7.15, 24.417], [5.779, 0.819, 24.328], [1.53, 7.149, 24.416], [1.533, 0.818, 24.328], [7.901, 8.99, 25.026], [7.902, 2.689, 25.049], [3.654, 8.994, 25.033], [3.655, 2.693, 25.058], [7.9, 5.803, 25.781], [7.903, 12.156, 25.595], [3.654, 5.812, 25.794], [3.654, 12.158, 25.598]]}}], "notes_on_the_results": {"notes": ["in cells 1 and 2 the two interfaces together are rich in the semiconductor's anions, as the search could choose among a face's endings and add atoms; a real contact with fewer to draw on could have another barrier", "at electron barriers under 0.10 eV the Fermi level is inside r²SCAN's own conduction band, whose electrons may hold the barrier up", "in 1 of its 2 cells the two crystals have mixed, so the interface isn't abrupt: the barrier there is that of the mixed layer found, and not of the contact's own crystal and face, and the interface energy includes the heat of that reaction, as far as this thin cell and short search let it go", "the search could add or remove atoms at the chemical potentials given, as if from a reservoir, and the interface energy includes what that gained; had the two crystals been their only source, with pure elements left over or the alloy's proportions shifted, the same cells would give 1.51 J/m², or less if those elements reacted in turn", "along (001) this ordered alloy is a stack of pure planes, and the search tried only three of each face's four endings, so which parent compound's layer meets the contact, and a surplus of up to a plane, may come from that limit or from only a slight preference"]}, "run_times": ["structure search with the learned potential PET-MAD, 3 runs (139 to 222 atoms): 590 to 1,044 s each on 16 vCPUs (AMD EPYC, Intel Xeon).", "r²SCAN relaxation in our DFT code (139 atoms): 560 s on 16 vCPUs (Intel Xeon).", "r²SCAN single point in our DFT code (139 atoms): 468 s on 16 vCPUs (AMD EPYC).", "r²SCAN relaxation in our DFT code (222 atoms): 331 s on 60 vCPUs (AMD EPYC).", "r²SCAN single point in our DFT code (222 atoms): 253 s on 60 vCPUs (AMD EPYC)."]}